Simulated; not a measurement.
{"title": "Ru dissolved in OsAl", "series": ["Guests in OsAl, on the Al site", "Guests in OsAl, on the Os site", "Ru in intermetallic compounds, on a host atom's site"], "method": "Plane-wave PAW DFT in our DFT code, in a neutral periodic cell of the ideal crystal, of fixed size, at 0 K, with no zero-point energy or spin–orbit coupling. The learned potential PET-MAD-S 1.6 proposed starting structures, and gives none of the values. r²SCAN relaxed them with quicker settings: a 2×2×2 k-mesh, a smearing of 0.2 eV, coarser grids, larger cores for a host's late metals, and plane waves that fade out around 390 eV. r²SCAN's energies are single points at those structures, on a 5×5×5 mesh (interpolated from a coarser one) with that cutoff at 570 eV and a search for lower electronic and magnetic states, and are extrapolated from a smearing of 0.1 eV to none. PBEsol, RPBE and optB86b-vdW gave single points on the coarse mesh, with spin only where r²SCAN has moments and with those structures stretched to each one's own lattice, and take r²SCAN's correction for the mesh.", "definitions": "A solution energy is that of putting one guest atom in the crystal, and is positive where that costs energy. The guest comes from hexagonal close-packed Ru. A removed host atom goes to a reservoir at either of two limits. Each is where the host meets that pure element (hexagonal close-packed Os; face-centred cubic Al) or, if that comes first, where the other element's vacancies cost nothing. Each method has its own limits, which are named as in r²SCAN. These are outer bounds, which ignore antisites, the host's other compounds and any that the guest would form. A relaxation volume is by how much the defect would swell a free crystal, from the cell's pressure. The strain energy is roughly what that swelling would take off the solution energy, and hasn't been taken off. A route's highest saddle includes the making of any vacancy, and so is its activation energy in equilibrium, along its easiest direction. Routes and sites that aren't listed aren't compared, and may be lower.", "known_errors": "These solution energies haven't been checked against measurements. In compounds, activation energies were on average 51% off the measured ones, and 9 of 10 were too high. That misses our mark for the values. In tests, a final mesh 1.6 times as dense moved 9 solution energies by 0.03 eV on average (0.9% of their size, and 0.06 eV at most). Cells of twice the size moved 15 solution energies by 0.05 eV on average (1.4% of their size, and 0.19 eV at most). VASP in our DFT code's place moved 9 solution energies by 0.01 eV on average (0.3% of their size, and 0.03 eV at most).", "doubts": ["Some of these results are doubtful; see the notes after them."], "host": {"name": "OsAl", "structure": "CsCl type", "space_group": "Pm-3m (221)", "r²SCAN lattice constants, Å": [2.998, 2.998, 2.998], "r²SCAN bulk modulus, GPa": 253, "supercell": "108 sites, at least 12.72 Å from their images", "formation energy, eV per atom": {"r²SCAN": -0.44, "PBEsol": -0.35, "RPBE": -0.36, "optB86b-vdW": -0.37}, "r²SCAN mean Bader charges, e": {"Os": -2.29, "Al": 2.29}, "r²SCAN chemical potentials, in eV from the pure elements'": {"Os-rich": {"Os": 0.0, "Al": -0.89}, "Al-rich": {"Os": -0.89, "Al": 0.0}}}, "sites": {"on the Os site": {"solution energy, eV": {"against pure Os": {"r²SCAN": -0.53, "PBEsol": -0.54, "RPBE": -0.53, "optB86b-vdW": -0.51}, "Os-rich": {"r²SCAN": -0.53, "PBEsol": -0.54, "RPBE": -0.53, "optB86b-vdW": -0.51}, "Al-rich": {"r²SCAN": -1.41, "PBEsol": -1.24, "RPBE": -1.26, "optB86b-vdW": -1.25}}, "agreement": "r²SCAN, PBEsol, RPBE and optB86b-vdW put its value against pure Os from -0.54 to -0.51 eV, a spread of 6% of r²SCAN's value.", "in r²SCAN": {"guest's nearest atoms' distances, Å": {"Al": [2.58, 2.58, 2.58, 2.58, 2.59, 2.59, 2.59, 2.59], "Os": [3.0, 3.0, 3.01, 3.01, 3.01, 3.01]}, "guest's Bader charge, e": -1.81, "guest's Bader volume, Å³": 20.5, "guest's moment, μB": 0.0, "relaxation volume, Å³": -0.4, "those distances in the perfect crystal, Å": {"Al": [2.6, 2.6, 2.6, 2.6, 2.6, 2.6, 2.6, 2.6], "Os": [3.0, 3.0, 3.0, 3.0, 3.0, 3.0]}, "guest's distance from the site, Å": 0.0, "largest move of a host atom, Å": 0.01, "strain energy of the fixed cell, eV": 0.0, "atoms around the guest (x y z from it, Å)": "Al -1.49 -1.49 -1.49; Al -1.49 -1.49 1.49; Al -1.49 1.49 -1.49; Al 1.49 1.49 1.49; Al 1.50 1.49 -1.49; Al 1.50 -1.49 -1.49; Al 1.49 -1.49 1.49; Al -1.49 1.49 1.49; Os 0.00 0.00 -3.00; Os -3.00 0.00 0.00; Os 0.00 0.00 3.01; Os 0.00 -3.01 0.00; Os 0.00 3.01 0.00; Os 3.01 0.00 0.00"}}, "on the Al site": {"solution energy, eV": {"against pure Al": {"r²SCAN": 1.77, "PBEsol": 2.02, "RPBE": 1.85, "optB86b-vdW": 2.02}, "Os-rich": {"r²SCAN": 0.89, "PBEsol": 1.31, "RPBE": 1.13, "optB86b-vdW": 1.28}, "Al-rich": {"r²SCAN": 1.77, "PBEsol": 2.02, "RPBE": 1.85, "optB86b-vdW": 2.02}}, "agreement": "r²SCAN, PBEsol, RPBE and optB86b-vdW put its value against pure Al from 1.77 to 2.02 eV, a spread of 14% of r²SCAN's value.", "in r²SCAN": {"guest's nearest atoms' distances, Å": {"Os": [2.61, 2.61, 2.61, 2.61, 2.61, 2.61, 2.61, 2.61], "Al": [3.0, 3.0, 3.01, 3.01, 3.01, 3.01]}, "guest's Bader charge, e": 0.23, "guest's Bader volume, Å³": 12.9, "guest's moment, μB": 1.45, "relaxation volume, Å³": 2.5, "those distances in the perfect crystal, Å": {"Os": [2.6, 2.6, 2.6, 2.6, 2.6, 2.6, 2.6, 2.6], "Al": [3.0, 3.0, 3.0, 3.0, 3.0, 3.0]}, "guest's distance from the site, Å": 0.0, "largest move of a host atom, Å": 0.03, "strain energy of the fixed cell, eV": 0.0, "atoms around the guest (x y z from it, Å)": "Os -1.50 1.51 1.51; Os -1.51 -1.50 -1.51; Os 1.51 -1.51 -1.50; Os 1.51 1.51 -1.50; Os 1.51 -1.51 1.50; Os -1.51 -1.51 1.51; Os -1.50 1.51 -1.51; Os 1.51 1.51 1.51; Al 0.00 0.00 -3.00; Al 0.00 0.00 3.00; Al 0.00 -3.01 0.00; Al 3.01 0.00 0.00; Al -3.01 0.00 0.00; Al 0.00 3.01 0.00"}}}, "compared": {"Os-rich": {"lowest of these sites": {"r²SCAN": "Os site", "PBEsol": "Os site", "RPBE": "Os site", "optB86b-vdW": "Os site"}, "each route's highest saddle over the guest on its lowest site, eV": {"by Os vacancies": {"r²SCAN": 4.25, "PBEsol": 4.34, "RPBE": 3.94, "optB86b-vdW": 4.12}, "by Al vacancies": {"PBEsol": 7.84, "RPBE": 7.14, "optB86b-vdW": 7.45}}, "lowest of these routes": {"r²SCAN": "by Os vacancies", "PBEsol": "by Os vacancies", "RPBE": "by Os vacancies", "optB86b-vdW": "by Os vacancies"}}, "Al-rich": {"lowest of these sites": {"r²SCAN": "Os site", "PBEsol": "Os site", "RPBE": "Os site", "optB86b-vdW": "Os site"}, "each route's highest saddle over the guest on its lowest site, eV": {"by Os vacancies": {"r²SCAN": 3.37, "PBEsol": 3.63, "RPBE": 3.22, "optB86b-vdW": 3.38}, "by Al vacancies": {"r²SCAN": 10.2, "PBEsol": 9.96, "RPBE": 9.31, "optB86b-vdW": 9.66}}, "lowest of these routes": {"r²SCAN": "by Os vacancies", "PBEsol": "by Os vacancies", "RPBE": "by Os vacancies", "optB86b-vdW": "by Os vacancies"}}}, "notes_on_the_results": {"doubts": ["The route by Os vacancies has doubts, which its own record lists.", "The route by Al vacancies has doubts, which its own record lists."]}, "run_times": ["r²SCAN relaxation of the perfect supercell, in our DFT code (108 atoms): 31 s on 16 vCPUs (AMD EPYC).", "r²SCAN single points at the full cutoff, on the fine mesh with a search for lower electronic states, and on the coarse mesh, in our DFT code, 3 runs (108 atoms): 34 to 38 s each on one H100.", "single points in PBEsol, RPBE, optB86b-vdW, in our DFT code, 3 runs (108 atoms): 11 to 30 s each on one H100.", "relaxations of a reference crystal or molecule in each functional, in our DFT code, 8 runs (1 to 2 atoms): 6 to 20 s each on 8 vCPUs (AMD EPYC).", "a search for single sites' forms with the learned potential PET-MAD-S 1.6, which only proposes structures, 2 runs (108 atoms): 83 s each on 4 vCPUs (AMD EPYC).", "r²SCAN relaxations of one site, in our DFT code, 2 runs (108 atoms): 138 to 188 s each on 8 vCPUs (AMD EPYC 9755)."]}